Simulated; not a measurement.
{"material": "amorphous Nd₀.₅Zr₀.₅O₁.₅N₀.₁₇ on GaN", "family": "amorphous insulators on GaN and silicon carbide", "design": {"channel": "GaN", "host": "Nd", "guest": "Zr", "share": 0.5, "nitrogen": 0.1}, "what": "one periodic stack of amorphous Nd₀.₅Zr₀.₅O₁.₅N₀.₁₇ and GaN(0001), with two interfaces", "formula": "Ga120Nd19Zr19H18N127O65", "method": "Quenched from the melt with the learned potential PET-MAD, and partly relaxed in r²SCAN (our DFT code) with the channel's inner planes held. The barriers use this stack's line-up, HSE06 edges for the channel, and dielectric-dependent PBE0 edges for the vibrating glass. The channel is two mirrored halves, whose backs are capped with hydrogen and face each other across a gap.", "check_against_measurements": {"summary": "Barriers for holes were compared with 18 photoemission values from three groups, mostly of simple oxides on GaN. A change of insulator within one group's values was 0.63 eV off, against 1.03 eV for predicting no change, but among the metal oxides alone it was hardly better than predicting no change. Barriers for electrons failed the same check (1.6 eV off, no better than no change), and oxynitrides, the interface's own dipole and the other properties are unchecked.", "properties": {"barrier for holes": {"bar": "missed, with an error in a change of 0.63 eV, where 0.5 was allowed and predicting no change gives 1.03", "least_change_taken_as_resolved": "0.65 eV"}}, "failed": {"barrier for electrons": "an error in a change of 1.63 eV, against a bar of 0.50 and 1.60 for predicting no change"}}, "known_limit": "Against 12 measured cases on GaN and SiC, ten of this method's conduction edges were within about 0.8 eV, as often high as low. MgO's was about 3 eV too low, and that of an oxide of Al and Ti 1.5 eV too high. So a change in the barrier for electrons between insulators was no better than predicting none. Where our DFT code holds a lanthanide's 4f shell in the core, it uses pslibrary's PAW files with an added f projector. That projector was set by agreement with VASP, so a repeat in VASP isn't wholly independent.", "caveats": ["The learned potential treated Nd as La. DFT has Nd with its 4f shell in the core, so the edges leave out any 4f levels.", "By our own rule, a cell is partly crystallised if its cations' strongest Bragg peak is over half a perfect crystal's. Glassy ones have 0.15 to 0.4 of it, and some lie between.", "The hybrid's gaps of these glasses can miss those of real films by about 2 eV either way. Silica's is 9.9 eV against a measured 8.9 (Afanas'ev and Stesmans, 2000), and MgO's barriers on GaN are 2.3 eV for holes and 0.1 for electrons, against a measured 1.2 and 2.8 (Supardan and colleagues, 2019)."], "against_photoemission": "This very pair wasn't compared. In the check's ZrO₂ on GaN, the insulator's conduction edge over the channel's valence edge is 0.32 eV below one group's measured value, and the barrier for holes is 0.75 eV above one group's measured value. Nitrogen moves the valence edge, and this design may miss by another amount.", "quench_ps": 13.8, "partly_crystallised": false, "strongest_bragg_peak_of_the_cations": 0.326, "barriers_ev": {"electrons": 1.519, "holes": 0.176}, "r2scan_gap_at_one_k_point_ev": 1.878, "largest_force_left_ev_angstrom": 0.09, "structure_from_learned_potential": {"lattice_angstrom": [[9.567, 5.524, 0.0], [-9.567, 5.524, 0.0], [0.0, 0.0, 46.781]], "sites_fractional": [["Ga", 0.9977, 0.4945, 0.5982], ["Ga", 0.1792, 0.8456, 0.5998], ["Ga", 0.9976, 0.9964, 0.5924], ["Ga", 0.164, 0.3321, 0.5901], ["Ga", 0.3312, 0.6642, 0.6012], ["Ga", 0.3363, 0.1738, 0.6011], ["Ga", 0.505, 0.4999, 0.6017], ["Ga", 0.6671, 0.8291, 0.5986], ["Ga", 0.5058, 0.9953, 0.5985], ["Ga", 0.6672, 0.3269, 0.6023], ["Ga", 0.8349, 0.6624, 0.6019], ["Ga", 0.8383, 0.1649, 0.6004], ["N", 0.1668, 0.6686, 0.5871], ["N", 0.343, 0.0099, 0.5859], ["N", 0.1655, 0.1641, 0.5851], ["N", 0.3348, 0.4985, 0.5867], ["N", 0.4974, 0.825, 0.585], ["N", 0.504, 0.3347, 0.5867], ["N", 0.6706, 0.6636, 0.5864], ["N", 0.8327, 0.9976, 0.585], ["N", 0.6723, 0.1646, 0.5865], ["N", 0.8312, 0.4955, 0.5864], ["N", 0.0028, 0.8314, 0.5866], ["N", 0.999, 0.3317, 0.5834], ["Ga", 0.1672, 0.667, 0.5448], ["Ga", 0.3351, 0.0017, 0.5444], ["Ga", 0.1683, 0.1656, 0.5423], ["Ga", 0.3371, 0.5033, 0.5437], ["Ga", 0.4994, 0.8324, 0.5439], ["Ga", 0.5015, 0.3338, 0.5451], ["Ga", 0.6675, 0.6658, 0.5447], ["Ga", 0.8313, 1.0, 0.5432], ["Ga", 0.6673, 0.1673, 0.5447], ["Ga", 0.8317, 0.4989, 0.5448], ["Ga", 0.9998, 0.8301, 0.5438], ["Ga", 0.9974, 0.3332, 0.5423], ["N", 0.0, 0.5, 0.5306], ["N", 0.1667, 0.8333, 0.5306], ["N", 0.0, 0.0, 0.5306], ["N", 0.1667, 0.3333, 0.5306], ["N", 0.3333, 0.6667, 0.5306], ["N", 0.3333, 0.1667, 0.5306], ["N", 0.5, 0.5, 0.5306], ["N", 0.6667, 0.8333, 0.5306], ["N", 0.5, 0.0, 0.5306], ["N", 0.6667, 0.3333, 0.5306], ["N", 0.8333, 0.6667, 0.5306], ["N", 0.8333, 0.1667, 0.5306], ["Ga", 0.0, 0.5, 0.4887], ["Ga", 0.1667, 0.8333, 0.4887], ["Ga", 0.0, 0.0, 0.4887], ["Ga", 0.1667, 0.3333, 0.4887], ["Ga", 0.3333, 0.6667, 0.4887], ["Ga", 0.3333, 0.1667, 0.4887], ["Ga", 0.5, 0.5, 0.4887], ["Ga", 0.6667, 0.8333, 0.4887], ["Ga", 0.5, 0.0, 0.4887], ["Ga", 0.6667, 0.3333, 0.4887], ["Ga", 0.8333, 0.6667, 0.4887], ["Ga", 0.8333, 0.1667, 0.4887], ["N", 0.1667, 0.6667, 0.475], ["N", 0.3333, 1.0, 0.475], ["N", 0.1667, 0.1667, 0.475], ["N", 0.3333, 0.5, 0.475], ["N", 0.5, 0.8333, 0.475], ["N", 0.5, 0.3333, 0.475], ["N", 0.6667, 0.6667, 0.475], ["N", 0.8333, 1.0, 0.475], ["N", 0.6667, 0.1667, 0.475], ["N", 0.8333, 0.5, 0.475], ["N", 0.0, 0.8333, 0.475], ["N", 1.0, 0.3333, 0.475], ["Ga", 0.1667, 0.6667, 0.4332], ["Ga", 0.3333, 1.0, 0.4332], ["Ga", 0.1667, 0.1667, 0.4332], ["Ga", 0.3333, 0.5, 0.4332], ["Ga", 0.5, 0.8333, 0.4332], ["Ga", 0.5, 0.3333, 0.4332], ["Ga", 0.6667, 0.6667, 0.4332], ["Ga", 0.8333, 1.0, 0.4332], ["Ga", 0.6667, 0.1667, 0.4332], ["Ga", 0.8333, 0.5, 0.4332], ["Ga", 0.0, 0.8333, 0.4332], ["Ga", 1.0, 0.3333, 0.4332], ["N", 0.0, 0.5, 0.4195], ["N", 0.1667, 0.8333, 0.4195], ["N", 0.0, 0.0, 0.4195], ["N", 0.1667, 0.3333, 0.4195], ["N", 0.3333, 0.6667, 0.4195], ["N", 0.3333, 0.1667, 0.4195], ["N", 0.5, 0.5, 0.4195], ["N", 0.6667, 0.8333, 0.4195], ["N", 0.5, 0.0, 0.4195], ["N", 0.6667, 0.3333, 0.4195], ["N", 0.8333, 0.6667, 0.4195], ["N", 0.8333, 0.1667, 0.4195], ["Ga", 0.0, 0.5, 0.3777], ["Ga", 0.1667, 0.8333, 0.3777], ["Ga", 0.0, 0.0, 0.3777], ["Ga", 0.1667, 0.3333, 0.3777], ["Ga", 0.3333, 0.6667, 0.3777], ["Ga", 0.3333, 0.1667, 0.3777], ["Ga", 0.5, 0.5, 0.3777], ["Ga", 0.6667, 0.8333, 0.3777], ["Ga", 0.5, 0.0, 0.3777], ["Ga", 0.6667, 0.3333, 0.3777], ["Ga", 0.8333, 0.6667, 0.3777], ["Ga", 0.8333, 0.1667, 0.3777], ["N", 0.1667, 0.6667, 0.364], ["N", 0.3333, 1.0, 0.364], ["N", 0.1667, 0.1667, 0.364], ["N", 0.3333, 0.5, 0.364], ["N", 0.5, 0.8333, 0.364], ["N", 0.5, 0.3333, 0.364], ["N", 0.6667, 0.6667, 0.364], ["N", 0.8333, 1.0, 0.364], ["N", 0.6667, 0.1667, 0.364], ["N", 0.8333, 0.5, 0.364], ["N", 0.0, 0.8333, 0.364], ["N", 1.0, 0.3333, 0.364], ["H", 0.3333, 1.0, 0.3422], ["H", 0.1667, 0.1667, 0.3422], ["H", 0.3333, 0.5, 0.3422], ["H", 0.5, 0.8333, 0.3422], ["H", 0.6667, 0.6667, 0.3422], ["H", 0.6667, 0.1667, 0.3422], ["H", 0.8333, 0.5, 0.3422], ["H", 0.0, 0.8333, 0.3422], ["H", 1.0, 0.3333, 0.3422], ["Ga", 0.0021, 0.4988, 1.0], ["Ga", 0.1649, 0.8338, 0.9988], ["Ga", 0.9963, 0.0007, 0.9987], ["Ga", 0.1634, 0.3302, 0.9979], ["Ga", 0.3343, 0.6694, 0.0011], ["Ga", 0.3277, 0.1623, 0.9986], ["Ga", 0.4989, 0.5051, 0.9993], ["Ga", 0.6661, 0.8351, 0.01], ["Ga", 0.5024, 0.005, 0.0013], ["Ga", 0.6669, 0.3407, 0.9982], ["Ga", 0.8365, 0.6681, 0.0013], ["Ga", 0.8317, 0.169, 0.9997], ["N", 0.1671, 0.6694, 0.0134], ["N", 0.332, 0.9993, 0.0132], ["N", 0.1632, 0.1658, 0.0128], ["N", 0.3302, 0.4996, 0.0131], ["N", 0.4988, 0.8354, 0.0149], ["N", 0.4953, 0.3342, 0.0121], ["N", 0.6673, 0.6675, 0.0147], ["N", 0.8335, 0.003, 0.0141], ["N", 0.6676, 0.1729, 0.0139], ["N", 0.8359, 0.5011, 0.0137], ["N", 0.0014, 0.8378, 0.0136], ["N", 0.9997, 0.3316, 0.0135], ["Ga", 0.1661, 0.6673, 0.0554], ["Ga", 0.3325, 0.0001, 0.0552], ["Ga", 0.1668, 0.1671, 0.0548], ["Ga", 0.3324, 0.499, 0.0551], ["Ga", 0.4974, 0.8336, 0.0572], ["Ga", 0.4993, 0.3327, 0.0546], ["Ga", 0.6667, 0.664, 0.0569], ["Ga", 0.8367, 0.0034, 0.0566], ["Ga", 0.6674, 0.1685, 0.0554], ["Ga", 0.8336, 0.4991, 0.0554], ["Ga", 0.001, 0.8345, 0.0553], ["Ga", 0.0007, 0.3335, 0.0552], ["N", 0.0, 0.5, 0.0692], ["N", 0.1667, 0.8333, 0.0692], ["N", 0.0, 0.0, 0.0692], ["N", 0.1667, 0.3333, 0.0692], ["N", 0.3333, 0.6667, 0.0692], ["N", 0.3333, 0.1667, 0.0692], ["N", 0.5, 0.5, 0.0692], ["N", 0.6667, 0.8333, 0.0692], ["N", 0.5, 0.0, 0.0692], ["N", 0.6667, 0.3333, 0.0692], ["N", 0.8333, 0.6667, 0.0692], ["N", 0.8333, 0.1667, 0.0692], ["Ga", 0.0, 0.5, 0.111], ["Ga", 0.1667, 0.8333, 0.111], ["Ga", 0.0, 0.0, 0.111], ["Ga", 0.1667, 0.3333, 0.111], ["Ga", 0.3333, 0.6667, 0.111], ["Ga", 0.3333, 0.1667, 0.111], ["Ga", 0.5, 0.5, 0.111], ["Ga", 0.6667, 0.8333, 0.111], ["Ga", 0.5, 0.0, 0.111], ["Ga", 0.6667, 0.3333, 0.111], ["Ga", 0.8333, 0.6667, 0.111], ["Ga", 0.8333, 0.1667, 0.111], ["N", 0.1667, 0.6667, 0.1247], ["N", 0.3333, 1.0, 0.1247], ["N", 0.1667, 0.1667, 0.1247], ["N", 0.3333, 0.5, 0.1247], ["N", 0.5, 0.8333, 0.1247], ["N", 0.5, 0.3333, 0.1247], ["N", 0.6667, 0.6667, 0.1247], ["N", 0.8333, 1.0, 0.1247], ["N", 0.6667, 0.1667, 0.1247], ["N", 0.8333, 0.5, 0.1247], ["N", 0.0, 0.8333, 0.1247], ["N", 1.0, 0.3333, 0.1247], ["Ga", 0.1667, 0.6667, 0.1666], ["Ga", 0.3333, 1.0, 0.1666], ["Ga", 0.1667, 0.1667, 0.1666], ["Ga", 0.3333, 0.5, 0.1666], ["Ga", 0.5, 0.8333, 0.1666], ["Ga", 0.5, 0.3333, 0.1666], ["Ga", 0.6667, 0.6667, 0.1666], ["Ga", 0.8333, 1.0, 0.1666], ["Ga", 0.6667, 0.1667, 0.1666], ["Ga", 0.8333, 0.5, 0.1666], ["Ga", 0.0, 0.8333, 0.1666], ["Ga", 1.0, 0.3333, 0.1666], ["N", 0.0, 0.5, 0.1802], ["N", 0.1667, 0.8333, 0.1802], ["N", 0.0, 0.0, 0.1802], ["N", 0.1667, 0.3333, 0.1802], ["N", 0.3333, 0.6667, 0.1802], ["N", 0.3333, 0.1667, 0.1802], ["N", 0.5, 0.5, 0.1802], ["N", 0.6667, 0.8333, 0.1802], ["N", 0.5, 0.0, 0.1802], ["N", 0.6667, 0.3333, 0.1802], ["N", 0.8333, 0.6667, 0.1802], ["N", 0.8333, 0.1667, 0.1802], ["Ga", 0.0, 0.5, 0.2221], ["Ga", 0.1667, 0.8333, 0.2221], ["Ga", 0.0, 0.0, 0.2221], ["Ga", 0.1667, 0.3333, 0.2221], ["Ga", 0.3333, 0.6667, 0.2221], ["Ga", 0.3333, 0.1667, 0.2221], ["Ga", 0.5, 0.5, 0.2221], ["Ga", 0.6667, 0.8333, 0.2221], ["Ga", 0.5, 0.0, 0.2221], ["Ga", 0.6667, 0.3333, 0.2221], ["Ga", 0.8333, 0.6667, 0.2221], ["Ga", 0.8333, 0.1667, 0.2221], ["N", 0.1667, 0.6667, 0.2358], ["N", 0.3333, 1.0, 0.2358], ["N", 0.1667, 0.1667, 0.2358], ["N", 0.3333, 0.5, 0.2358], ["N", 0.5, 0.8333, 0.2358], ["N", 0.5, 0.3333, 0.2358], ["N", 0.6667, 0.6667, 0.2358], ["N", 0.8333, 1.0, 0.2358], ["N", 0.6667, 0.1667, 0.2358], ["N", 0.8333, 0.5, 0.2358], ["N", 0.0, 0.8333, 0.2358], ["N", 1.0, 0.3333, 0.2358], ["H", 0.3333, 1.0, 0.2576], ["H", 0.1667, 0.1667, 0.2576], ["H", 0.3333, 0.5, 0.2576], ["H", 0.5, 0.8333, 0.2576], ["H", 0.6667, 0.6667, 0.2576], ["H", 0.6667, 0.1667, 0.2576], ["H", 0.8333, 0.5, 0.2576], ["H", 0.0, 0.8333, 0.2576], ["H", 1.0, 0.3333, 0.2576], ["O", 0.3304, 0.6521, 0.6412], ["Zr", 0.8735, 0.3656, 0.8715], ["O", 0.6558, 0.3039, 0.6416], ["Zr", 0.5106, 0.8033, 0.6595], ["O", 0.5651, 0.4757, 0.8209], ["Nd", 0.0628, 0.6748, 0.6597], ["O", 0.9142, 0.3636, 0.8274], ["O", 0.4964, 0.4997, 0.6408], ["N", 0.6662, 0.3515, 0.9578], ["O", 0.8271, 0.3007, 0.9118], ["O", 0.4134, 0.8681, 0.8755], ["O", 0.8989, 0.1847, 0.6367], ["Zr", 0.6656, 0.6792, 0.8083], ["O", 0.17, 0.6361, 0.9111], ["O", 0.4659, 0.5284, 0.7684], ["O", 0.6568, 0.077, 0.7467], ["Zr", 0.6357, 0.9518, 0.783], ["Zr", 0.3268, 0.8516, 0.7235], ["O", 0.3761, 0.8654, 0.7653], ["O", 0.84, 0.0437, 0.7941], ["O", 0.3475, 0.6843, 0.961], ["Zr", 0.0293, 0.211, 0.7227], ["N", 0.9267, 0.5385, 0.7515], ["O", 0.6863, 0.3569, 0.8581], ["O", 0.4041, 0.434, 0.7054], ["Zr", 0.63, 0.5015, 0.8651], ["O", 0.2367, 0.3611, 0.8372], ["O", 0.7326, 0.1468, 0.853], ["Nd", 0.9728, 0.8527, 0.866], ["O", 0.5078, 0.1362, 0.9125], ["O", 0.2984, 0.1394, 0.9587], ["N", 0.4889, 0.9182, 0.6951], ["O", 0.1189, 0.7256, 0.7085], ["Zr", 0.6802, 0.9587, 0.7168], ["Nd", 0.6797, 0.3103, 0.7385], ["O", 0.8344, 0.7857, 0.7811], ["O", 0.4326, 0.3435, 0.878], ["O", 0.8372, 0.6765, 0.9626], ["Zr", 0.8958, 0.3072, 0.6682], ["O", 0.4405, 0.1799, 0.8236], ["Nd", 0.6601, 0.4855, 0.6702], ["Zr", 0.6516, 0.2288, 0.8223], ["O", 0.7397, 0.3239, 0.7862], ["O", 0.5167, 0.5405, 0.9605], ["N", 0.5495, 0.7739, 0.8098], ["O", 0.8539, 0.6514, 0.6408], ["Zr", 0.5344, 0.6065, 0.7278], ["O", 0.6737, 0.5496, 0.9073], ["Zr", 0.1283, 0.981, 0.9358], ["Zr", 0.3279, 0.2042, 0.7234], ["Zr", 0.995, 0.0004, 0.775], ["O", 0.1073, 0.9067, 0.7638], ["O", 0.8682, 0.4554, 0.6921], ["Zr", 0.242, 0.3391, 0.8802], ["O", 0.9508, 0.5747, 0.8744], ["O", 0.3161, 0.1985, 0.639], ["O", 0.191, 0.8772, 0.8418], ["Nd", 0.6443, 0.9064, 0.8631], ["O", 0.1653, 0.1882, 0.6965], ["O", 0.159, 0.8398, 0.9585], ["N", 0.7306, 0.7104, 0.8501], ["O", 0.998, 0.4696, 0.6368], ["Nd", 0.3364, 0.6411, 0.7801], ["O", 0.1624, 0.1852, 0.7527], ["O", 0.5187, 0.0072, 0.9624], ["O", 0.3241, 0.497, 0.9066], ["O", 0.6705, 0.8344, 0.637], ["Nd", 0.925, 0.7292, 0.7372], ["O", 0.8925, 0.0023, 0.7348], ["Nd", 0.364, 0.8672, 0.9279], ["O", 0.0311, 0.5044, 0.9606], ["O", 0.1649, 0.1567, 0.9032], ["Nd", 0.9838, 0.1876, 0.8321], ["Nd", 0.3566, 0.3155, 0.7988], ["O", 0.5925, 0.8064, 0.7491], ["Zr", 0.2079, 0.519, 0.9398], ["N", 0.0776, 0.382, 0.691], ["Nd", 0.9166, 0.5793, 0.9304], ["Nd", 0.708, 0.7438, 0.9363], ["Zr", 0.6666, 0.1883, 0.9413], ["Nd", 0.9286, 0.1297, 0.92], ["O", 0.9761, 0.9983, 0.9588], ["O", 0.1173, 0.0843, 0.8094], ["O", 0.547, 0.031, 0.8083], ["Zr", 0.067, 0.5155, 0.7225], ["O", 0.6904, 0.5704, 0.7226], ["O", 0.9369, 0.833, 0.9133], ["O", 0.8266, 0.1474, 0.6986], ["O", 0.9026, 0.0163, 0.8649], ["O", 0.2952, 0.0156, 0.7106], ["O", 0.6063, 0.7553, 0.6943], ["Nd", 0.3811, 0.0851, 0.8722], ["Nd", 0.4664, 0.3492, 0.9339], ["O", 0.5097, 0.9675, 0.637], ["O", 0.2039, 0.8775, 0.6383], ["Nd", 0.1963, 0.6859, 0.8605], ["O", 0.2838, 0.6406, 0.7295], ["N", 0.0439, 0.3699, 0.7551], ["Zr", 0.9676, 0.4521, 0.7859], ["O", 0.5182, 0.2698, 0.6994], ["O", 0.1602, 0.3339, 0.9578], ["O", 0.1443, 0.6145, 0.8048], ["O", 0.7002, 0.9314, 0.9118], ["Nd", 0.4209, 0.0832, 0.6638], ["O", 0.4416, 0.23, 0.7589], ["Nd", 0.2866, 0.9645, 0.7974], ["O", 0.0387, 0.3198, 0.879], ["O", 0.2085, 0.9271, 0.9017], ["O", 0.8195, 0.155, 0.9605], ["Nd", 0.2691, 0.3726, 0.6639]]}, "structure_after_r2scan": {"lattice_angstrom": [[9.567, 5.524, 0.0], [-9.567, 5.524, 0.0], [0.0, 0.0, 46.781]], "sites_fractional": [["Ga", 0.9977, 0.4962, 0.5995], ["Ga", 0.1775, 0.8428, 0.6014], ["Ga", 0.9966, 0.9956, 0.5937], ["Ga", 0.1624, 0.3313, 0.5909], ["Ga", 0.3305, 0.6628, 0.6018], ["Ga", 0.3347, 0.1729, 0.6021], ["Ga", 0.5031, 0.4982, 0.6027], ["Ga", 0.666, 0.8295, 0.5997], ["Ga", 0.5037, 0.9947, 0.5992], ["Ga", 0.6644, 0.3253, 0.6033], ["Ga", 0.83, 0.66, 0.6029], ["Ga", 0.8366, 0.1647, 0.6007], ["N", 0.1669, 0.6681, 0.5873], ["N", 0.3398, 0.0078, 0.5866], ["N", 0.1645, 0.1636, 0.5854], ["N", 0.3339, 0.4973, 0.5868], ["N", 0.4967, 0.825, 0.5854], ["N", 0.5021, 0.3334, 0.587], ["N", 0.668, 0.6634, 0.5869], ["N", 0.8322, 0.9975, 0.5853], ["N", 0.6703, 0.1638, 0.5867], ["N", 0.8297, 0.4948, 0.587], ["N", 0.0007, 0.8298, 0.5875], ["N", 0.9981, 0.3329, 0.584], ["Ga", 0.1672, 0.6671, 0.5453], ["Ga", 0.3347, 0.0015, 0.545], ["Ga", 0.1681, 0.1655, 0.5428], ["Ga", 0.3369, 0.503, 0.5441], ["Ga", 0.4994, 0.8324, 0.5444], ["Ga", 0.5014, 0.3338, 0.5455], ["Ga", 0.6672, 0.6659, 0.5453], ["Ga", 0.8313, 0.9998, 0.5436], ["Ga", 0.6668, 0.1672, 0.5451], ["Ga", 0.8314, 0.4987, 0.5454], ["Ga", 0.9996, 0.8299, 0.5446], ["Ga", 0.9974, 0.3336, 0.5429], ["N", 0.0, 0.5, 0.5306], ["N", 0.1667, 0.8333, 0.5306], ["N", 0.0, 0.0, 0.5306], ["N", 0.1667, 0.3333, 0.5306], ["N", 0.3333, 0.6667, 0.5306], ["N", 0.3333, 0.1667, 0.5306], ["N", 0.5, 0.5, 0.5306], ["N", 0.6667, 0.8333, 0.5306], ["N", 0.5, 0.0, 0.5306], ["N", 0.6667, 0.3333, 0.5306], ["N", 0.8333, 0.6667, 0.5306], ["N", 0.8333, 0.1667, 0.5306], ["Ga", 0.0, 0.5, 0.4887], ["Ga", 0.1667, 0.8333, 0.4887], ["Ga", 0.0, 0.0, 0.4887], ["Ga", 0.1667, 0.3333, 0.4887], ["Ga", 0.3333, 0.6667, 0.4887], ["Ga", 0.3333, 0.1667, 0.4887], ["Ga", 0.5, 0.5, 0.4887], ["Ga", 0.6667, 0.8333, 0.4887], ["Ga", 0.5, 0.0, 0.4887], ["Ga", 0.6667, 0.3333, 0.4887], ["Ga", 0.8333, 0.6667, 0.4887], ["Ga", 0.8333, 0.1667, 0.4887], ["N", 0.1667, 0.6667, 0.475], ["N", 0.3333, 1.0, 0.475], ["N", 0.1667, 0.1667, 0.475], ["N", 0.3333, 0.5, 0.475], ["N", 0.5, 0.8333, 0.475], ["N", 0.5, 0.3333, 0.475], ["N", 0.6667, 0.6667, 0.475], ["N", 0.8333, 1.0, 0.475], ["N", 0.6667, 0.1667, 0.475], ["N", 0.8333, 0.5, 0.475], ["N", 0.0, 0.8333, 0.475], ["N", 1.0, 0.3333, 0.475], ["Ga", 0.1667, 0.6667, 0.4332], ["Ga", 0.3333, 1.0, 0.4332], ["Ga", 0.1667, 0.1667, 0.4332], ["Ga", 0.3333, 0.5, 0.4332], ["Ga", 0.5, 0.8333, 0.4332], ["Ga", 0.5, 0.3333, 0.4332], ["Ga", 0.6667, 0.6667, 0.4332], ["Ga", 0.8333, 1.0, 0.4332], ["Ga", 0.6667, 0.1667, 0.4332], ["Ga", 0.8333, 0.5, 0.4332], ["Ga", 0.0, 0.8333, 0.4332], ["Ga", 1.0, 0.3333, 0.4332], ["N", 0.0, 0.5, 0.4195], ["N", 0.1667, 0.8333, 0.4195], ["N", 0.0, 0.0, 0.4195], ["N", 0.1667, 0.3333, 0.4195], ["N", 0.3333, 0.6667, 0.4195], ["N", 0.3333, 0.1667, 0.4195], ["N", 0.5, 0.5, 0.4195], ["N", 0.6667, 0.8333, 0.4195], ["N", 0.5, 0.0, 0.4195], ["N", 0.6667, 0.3333, 0.4195], ["N", 0.8333, 0.6667, 0.4195], ["N", 0.8333, 0.1667, 0.4195], ["Ga", 0.0, 0.5, 0.3777], ["Ga", 0.1667, 0.8333, 0.3777], ["Ga", 0.0, 0.0, 0.3777], ["Ga", 0.1667, 0.3333, 0.3777], ["Ga", 0.3333, 0.6667, 0.3777], ["Ga", 0.3333, 0.1667, 0.3777], ["Ga", 0.5, 0.5, 0.3777], ["Ga", 0.6667, 0.8333, 0.3777], ["Ga", 0.5, 0.0, 0.3777], ["Ga", 0.6667, 0.3333, 0.3777], ["Ga", 0.8333, 0.6667, 0.3777], ["Ga", 0.8333, 0.1667, 0.3777], ["N", 0.1667, 0.6667, 0.364], ["N", 0.3333, 1.0, 0.364], ["N", 0.1667, 0.1667, 0.364], ["N", 0.3333, 0.5, 0.364], ["N", 0.5, 0.8333, 0.364], ["N", 0.5, 0.3333, 0.364], ["N", 0.6667, 0.6667, 0.364], ["N", 0.8333, 1.0, 0.364], ["N", 0.6667, 0.1667, 0.364], ["N", 0.8333, 0.5, 0.364], ["N", 0.0, 0.8333, 0.364], ["N", 1.0, 0.3333, 0.364], ["H", 0.3333, 1.0, 0.3422], ["H", 0.1667, 0.1667, 0.3422], ["H", 0.3333, 0.5, 0.3422], ["H", 0.5, 0.8333, 0.3422], ["H", 0.6667, 0.6667, 0.3422], ["H", 0.6667, 0.1667, 0.3422], ["H", 0.8333, 0.5, 0.3422], ["H", 0.0, 0.8333, 0.3422], ["H", 1.0, 0.3333, 0.3422], ["Ga", 0.0024, 0.5005, 0.9993], ["Ga", 0.1676, 0.8361, 0.9984], ["Ga", 0.9969, 0.001, 0.9978], ["Ga", 0.1644, 0.3323, 0.9979], ["Ga", 0.3346, 0.67, 0.0004], ["Ga", 0.3288, 0.1645, 0.9983], ["Ga", 0.5007, 0.5058, 0.9981], ["Ga", 0.6668, 0.8357, 0.0088], ["Ga", 0.5033, 0.0053, 0.0009], ["Ga", 0.6674, 0.3403, 0.9984], ["Ga", 0.8386, 0.6683, 0.0002], ["Ga", 0.8336, 0.1701, 0.9995], ["N", 0.1682, 0.6708, 0.0133], ["N", 0.334, 0.0017, 0.0133], ["N", 0.1631, 0.1663, 0.0126], ["N", 0.3326, 0.5015, 0.0128], ["N", 0.4995, 0.8353, 0.0147], ["N", 0.496, 0.3355, 0.0123], ["N", 0.6692, 0.6686, 0.0141], ["N", 0.8345, 0.0033, 0.0139], ["N", 0.6688, 0.1724, 0.014], ["N", 0.8367, 0.5018, 0.0138], ["N", 0.003, 0.8388, 0.0132], ["N", 0.0007, 0.3338, 0.0135], ["Ga", 0.1661, 0.6674, 0.055], ["Ga", 0.3327, 0.0004, 0.0549], ["Ga", 0.1665, 0.1671, 0.0545], ["Ga", 0.3328, 0.4993, 0.0546], ["Ga", 0.4975, 0.8335, 0.0567], ["Ga", 0.4991, 0.333, 0.0543], ["Ga", 0.6668, 0.6642, 0.0562], ["Ga", 0.8366, 0.0032, 0.0562], ["Ga", 0.6674, 0.1684, 0.0552], ["Ga", 0.8338, 0.4994, 0.0551], ["Ga", 0.0011, 0.8346, 0.0548], ["Ga", 0.0007, 0.3339, 0.0549], ["N", 0.0, 0.5, 0.0692], ["N", 0.1667, 0.8333, 0.0692], ["N", 0.0, 0.0, 0.0692], ["N", 0.1667, 0.3333, 0.0692], ["N", 0.3333, 0.6667, 0.0692], ["N", 0.3333, 0.1667, 0.0692], ["N", 0.5, 0.5, 0.0692], ["N", 0.6667, 0.8333, 0.0692], ["N", 0.5, 0.0, 0.0692], ["N", 0.6667, 0.3333, 0.0692], ["N", 0.8333, 0.6667, 0.0692], ["N", 0.8333, 0.1667, 0.0692], ["Ga", 0.0, 0.5, 0.111], ["Ga", 0.1667, 0.8333, 0.111], ["Ga", 0.0, 0.0, 0.111], ["Ga", 0.1667, 0.3333, 0.111], ["Ga", 0.3333, 0.6667, 0.111], ["Ga", 0.3333, 0.1667, 0.111], ["Ga", 0.5, 0.5, 0.111], ["Ga", 0.6667, 0.8333, 0.111], ["Ga", 0.5, 0.0, 0.111], ["Ga", 0.6667, 0.3333, 0.111], ["Ga", 0.8333, 0.6667, 0.111], ["Ga", 0.8333, 0.1667, 0.111], ["N", 0.1667, 0.6667, 0.1247], ["N", 0.3333, 1.0, 0.1247], ["N", 0.1667, 0.1667, 0.1247], ["N", 0.3333, 0.5, 0.1247], ["N", 0.5, 0.8333, 0.1247], ["N", 0.5, 0.3333, 0.1247], ["N", 0.6667, 0.6667, 0.1247], ["N", 0.8333, 1.0, 0.1247], ["N", 0.6667, 0.1667, 0.1247], ["N", 0.8333, 0.5, 0.1247], ["N", 0.0, 0.8333, 0.1247], ["N", 1.0, 0.3333, 0.1247], ["Ga", 0.1667, 0.6667, 0.1666], ["Ga", 0.3333, 1.0, 0.1666], ["Ga", 0.1667, 0.1667, 0.1666], ["Ga", 0.3333, 0.5, 0.1666], ["Ga", 0.5, 0.8333, 0.1666], ["Ga", 0.5, 0.3333, 0.1666], ["Ga", 0.6667, 0.6667, 0.1666], ["Ga", 0.8333, 1.0, 0.1666], ["Ga", 0.6667, 0.1667, 0.1666], ["Ga", 0.8333, 0.5, 0.1666], ["Ga", 0.0, 0.8333, 0.1666], ["Ga", 1.0, 0.3333, 0.1666], ["N", 0.0, 0.5, 0.1802], ["N", 0.1667, 0.8333, 0.1802], ["N", 0.0, 0.0, 0.1802], ["N", 0.1667, 0.3333, 0.1802], ["N", 0.3333, 0.6667, 0.1802], ["N", 0.3333, 0.1667, 0.1802], ["N", 0.5, 0.5, 0.1802], ["N", 0.6667, 0.8333, 0.1802], ["N", 0.5, 0.0, 0.1802], ["N", 0.6667, 0.3333, 0.1802], ["N", 0.8333, 0.6667, 0.1802], ["N", 0.8333, 0.1667, 0.1802], ["Ga", 0.0, 0.5, 0.2221], ["Ga", 0.1667, 0.8333, 0.2221], ["Ga", 0.0, 0.0, 0.2221], ["Ga", 0.1667, 0.3333, 0.2221], ["Ga", 0.3333, 0.6667, 0.2221], ["Ga", 0.3333, 0.1667, 0.2221], ["Ga", 0.5, 0.5, 0.2221], ["Ga", 0.6667, 0.8333, 0.2221], ["Ga", 0.5, 0.0, 0.2221], ["Ga", 0.6667, 0.3333, 0.2221], ["Ga", 0.8333, 0.6667, 0.2221], ["Ga", 0.8333, 0.1667, 0.2221], ["N", 0.1667, 0.6667, 0.2358], ["N", 0.3333, 1.0, 0.2358], ["N", 0.1667, 0.1667, 0.2358], ["N", 0.3333, 0.5, 0.2358], ["N", 0.5, 0.8333, 0.2358], ["N", 0.5, 0.3333, 0.2358], ["N", 0.6667, 0.6667, 0.2358], ["N", 0.8333, 1.0, 0.2358], ["N", 0.6667, 0.1667, 0.2358], ["N", 0.8333, 0.5, 0.2358], ["N", 0.0, 0.8333, 0.2358], ["N", 1.0, 0.3333, 0.2358], ["H", 0.3333, 1.0, 0.2576], ["H", 0.1667, 0.1667, 0.2576], ["H", 0.3333, 0.5, 0.2576], ["H", 0.5, 0.8333, 0.2576], ["H", 0.6667, 0.6667, 0.2576], ["H", 0.6667, 0.1667, 0.2576], ["H", 0.8333, 0.5, 0.2576], ["H", 0.0, 0.8333, 0.2576], ["H", 1.0, 0.3333, 0.2576], ["O", 0.3335, 0.6459, 0.6414], ["Zr", 0.8704, 0.3544, 0.8706], ["O", 0.6467, 0.2973, 0.6423], ["Zr", 0.5065, 0.8031, 0.6601], ["O", 0.5483, 0.4755, 0.822], ["Nd", 0.0379, 0.6734, 0.6618], ["O", 0.8989, 0.3295, 0.8267], ["O", 0.4946, 0.4938, 0.6415], ["N", 0.6641, 0.3441, 0.9585], ["O", 0.8321, 0.3061, 0.9121], ["O", 0.4186, 0.8618, 0.8772], ["O", 0.8944, 0.1864, 0.6371], ["Zr", 0.6609, 0.6776, 0.8092], ["O", 0.1704, 0.6439, 0.9113], ["O", 0.4539, 0.5245, 0.7683], ["O", 0.6515, 0.0745, 0.7475], ["Zr", 0.6359, 0.9499, 0.7838], ["Zr", 0.3179, 0.8496, 0.724], ["O", 0.3638, 0.8624, 0.766], ["O", 0.8378, 0.0352, 0.7958], ["O", 0.3454, 0.6846, 0.9606], ["Zr", 0.0289, 0.2067, 0.7224], ["N", 0.9307, 0.5295, 0.7535], ["O", 0.6941, 0.3674, 0.8555], ["O", 0.4097, 0.4337, 0.7044], ["Zr", 0.6205, 0.4929, 0.8645], ["O", 0.2326, 0.3375, 0.8382], ["O", 0.7021, 0.1362, 0.857], ["Nd", 0.9741, 0.8485, 0.8651], ["O", 0.5106, 0.1358, 0.9132], ["O", 0.3006, 0.147, 0.9589], ["N", 0.4817, 0.9169, 0.6959], ["O", 0.1078, 0.7196, 0.7092], ["Zr", 0.6751, 0.9584, 0.717], ["Nd", 0.6814, 0.3006, 0.7381], ["O", 0.8295, 0.7767, 0.7812], ["O", 0.4283, 0.3284, 0.8809], ["O", 0.8441, 0.6723, 0.9619], ["Zr", 0.8939, 0.3084, 0.6688], ["O", 0.4387, 0.182, 0.8235], ["Nd", 0.6474, 0.4717, 0.6721], ["Zr", 0.6489, 0.225, 0.8214], ["O", 0.7395, 0.3196, 0.7856], ["O", 0.5217, 0.5383, 0.9594], ["N", 0.5462, 0.774, 0.8114], ["O", 0.8367, 0.6444, 0.642], ["Zr", 0.5323, 0.6068, 0.7283], ["O", 0.678, 0.5379, 0.9068], ["Zr", 0.1323, 0.9856, 0.9349], ["Zr", 0.3295, 0.2028, 0.7234], ["Zr", 0.9922, 0.9933, 0.7741], ["O", 0.1029, 0.8989, 0.7641], ["O", 0.8575, 0.449, 0.6932], ["Zr", 0.2375, 0.3264, 0.8812], ["O", 0.9593, 0.5649, 0.8735], ["O", 0.3102, 0.1924, 0.6401], ["O", 0.1956, 0.8737, 0.8419], ["Nd", 0.6468, 0.9028, 0.8635], ["O", 0.1681, 0.1881, 0.6965], ["O", 0.1719, 0.8508, 0.9586], ["N", 0.7307, 0.7064, 0.851], ["O", 0.9975, 0.4785, 0.6382], ["Nd", 0.3365, 0.6466, 0.7801], ["O", 0.1619, 0.1799, 0.7523], ["O", 0.5216, 0.0032, 0.9623], ["O", 0.3157, 0.4931, 0.9052], ["O", 0.6705, 0.8399, 0.638], ["Nd", 0.9193, 0.7128, 0.7399], ["O", 0.8876, 0.0015, 0.7354], ["Nd", 0.3611, 0.8683, 0.9279], ["O", 0.0312, 0.5095, 0.9604], ["O", 0.1478, 0.1523, 0.9068], ["Nd", 0.9911, 0.1779, 0.8323], ["Nd", 0.3527, 0.3116, 0.7979], ["O", 0.5886, 0.805, 0.75], ["Zr", 0.2066, 0.5205, 0.9389], ["N", 0.0763, 0.3796, 0.6913], ["Nd", 0.9222, 0.5778, 0.9275], ["Nd", 0.7151, 0.73, 0.9334], ["Zr", 0.6692, 0.1861, 0.9409], ["Nd", 0.9229, 0.1226, 0.9195], ["O", 0.9736, 0.9935, 0.9579], ["O", 0.1191, 0.08, 0.8082], ["O", 0.5411, 0.027, 0.8082], ["Zr", 0.0684, 0.5112, 0.7231], ["O", 0.6892, 0.5717, 0.7227], ["O", 0.9459, 0.8169, 0.9124], ["O", 0.8195, 0.1497, 0.6995], ["O", 0.9049, 0.0112, 0.8655], ["O", 0.2886, 0.013, 0.7102], ["O", 0.5992, 0.7555, 0.6951], ["Nd", 0.4028, 0.0713, 0.8704], ["Nd", 0.4754, 0.3427, 0.9329], ["O", 0.5018, 0.9655, 0.6376], ["O", 0.1966, 0.8677, 0.6401], ["Nd", 0.1986, 0.6828, 0.8599], ["O", 0.2806, 0.6398, 0.7305], ["N", 0.0441, 0.3605, 0.7547], ["Zr", 0.9679, 0.4346, 0.7865], ["O", 0.5192, 0.2618, 0.6999], ["O", 0.1603, 0.3407, 0.9586], ["O", 0.1455, 0.5856, 0.8086], ["O", 0.7055, 0.9192, 0.9119], ["Nd", 0.4142, 0.0769, 0.6648], ["O", 0.4391, 0.2236, 0.7595], ["Nd", 0.2862, 0.9719, 0.7974], ["O", 0.0326, 0.3066, 0.8786], ["O", 0.2246, 0.9455, 0.9015], ["O", 0.8228, 0.1557, 0.9607], ["Nd", 0.2705, 0.3715, 0.665]]}, "definitions": "The barrier for holes is the channel's valence edge less the insulator's, and that for electrons is the insulator's conduction edge less the channel's. By our own rule, the glass's valence edge passes over one filled level for every 20 anions, which in oxides usually puts it 0.2 to 0.7 eV under the highest, and with nitrogen can put it further. Its conduction edge passes over up to as many empty levels that are spread over fewer than ten atoms.", "run_times": ["r²SCAN and HSE06 on the channel's crystal in our DFT code (4 atoms): 11 s on 16 vCPUs (Intel Xeon).", "melt, quench and vibrations of the glass with PET-MAD, 6 runs (96 atoms): 1,385 to 1,803 s each on 4 vCPUs (AMD EPYC).", "r²SCAN relaxation of the glass in our DFT code, 6 runs (96 atoms): 345 to 638 s each on 16 vCPUs (AMD EPYC, Intel Xeon).", "levels of the glass in our DFT code, once with HSE06 and twice with dielectric-dependent PBE0, 6 runs (96 atoms): 207 to 460 s each on 16 vCPUs (AMD EPYC, Intel Xeon).", "melt and quench of the insulator on the channel with PET-MAD, 10 runs (278 atoms): 1,035 to 2,094 s each on 16 vCPUs (AMD EPYC).", "r²SCAN relaxation of the stack in our DFT code, 10 runs (368 atoms): 467 to 1,259 s each on 16 vCPUs (AMD EPYC, Intel Xeon)."]}